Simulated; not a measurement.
{"formula": "Mg3N2", "space_group": "R-3c", "property": "Bader charges", "method": {"name": "r²SCAN, with Bader's analysis of the density", "program": "our DFT code", "known_error": "In our tests on over 100 crystals, our DFT code's and VASP's mean charges of an element differed by 0.01 e in the median, and by about 0.3 e at most, in perchlorates, where our DFT code's match a calculation with all the electrons."}, "notes": ["A Bader charge is not an oxidation state: in a salt it's usually smaller, and in an alloy it also counts how the atoms share the space.", "Our own script averages the atoms' charges, and gives any maximum of the density on a bond between two like atoms of a non-metal or metalloid to those atoms.", "The remaining notes are on the crystal's structure and ground state.", "The gap in r²SCAN is typically 20 to 30% too narrow, by our tests."], "caution": "The crystal's structure or ground state is in some doubt; see the notes after the results.", "values": {"mean_charges_e": {"Mg": 1.67, "N": -2.5}, "mean_basin_volumes_Å3": {"Mg": 5.4, "N": 21.8}}, "structure": {"cell": {"a": 5.386, "c": 14.277}, "sites": [["Mg", "18e", 0.2988, 0, 0.25], ["N", "12c", 0, 0, 0.1449]], "relaxed_in": "r²SCAN", "starting_structure": "a calculated one from the Alexandria database"}, "ground_state": {"method": "r²SCAN", "program": "our DFT code", "energy_above_hull_meV_per_atom": 56, "magnetic_order": "none"}, "notes_on_the_results": {"notes": ["The remaining notes are on the crystal's structure and ground state.", "The crystal lies 56 meV per atom above another structure of this formula, one from the Materials Project in space group Ia-3."]}, "run_times": {"this_property": ["Our DFT code, r²SCAN single point with Bader charges (10 atoms, 7×7×7 k-mesh): 8 s on 4 vCPUs (AMD EPYC)."]}}